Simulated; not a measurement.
{"pair": "Ne–Cd", "atomic_numbers": [10, 48], "series": ["Short-range repulsion between Ne and another atom", "Short-range repulsion between Cd and another atom"], "about": "The energy of two neutral atoms as they're pushed together, over that of the separate atoms in the same method. It sets how an ion scatters and slows in plasma etching, sputtering and implantation. Each value is that of the lowest electronic state found with the nuclei at rest. A real collision can be too fast to stay in that state, and can eject electrons, and in a solid the neighbours change the last few eV.", "method": "All-electron calculations in PySCF, spin-unrestricted, with scalar relativity (spin-free X2C), Gaussian nuclei, density fitting and no spin–orbit coupling. The basis is Dyall's uncontracted all-electron triple-zeta one, to which we added even-tempered diffuse functions, and d and f functions in its gaps. It has no counterpoise correction. Of the functionals, r²SCAN is the main one, and only ωB97M-V has a term for dispersion.", "search": "At each distance r²SCAN searched the spins and the numbers of filled σ, π, δ and φ orbitals, in the like double-zeta basis, with real orbitals and the symmetry C2v. It moved one electron at a time, tried the neighbouring distances' configurations and orbitals, and tried opposite spins on the two atoms. The other methods ranked up to twelve of its configurations within 2 eV of its lowest, in that basis. Its own lowest few and each of theirs were then run in the triple-zeta basis, where each method gives its lowest. They all start from r²SCAN's orbitals, so they can miss a state that it puts higher or lacks, as where Hartree–Fock would part the two spins further, or slide into another of the same symmetry. No solution's stability was tested, so one may be a saddle point, and too high. For each free atom, up to eight within 2 eV were run in every method. A d-block atom was also run from every high-spin filling of its s and d orbitals, and of their hybrids. Under about 100 eV, Hartree–Fock then made a like search of its own for the pair, and gives the lower of its two results. MP2 and CCSD(T) weren't run on that search's states.", "correlated_methods": "CCSD(T) is unrestricted MP2 in the triple-zeta basis, plus the difference between CCSD(T) and MP2 in the double-zeta one, without its highest empty orbitals. For the pair it's the lowest over the configurations that are lowest in r²SCAN, ωB97M-V or MP2. A run with an amplitude over 0.6 has broken down, and isn't counted, for the pair or for an atom. CCSD(T) also needs the same Hartree–Fock determinant in both bases. So under 100 eV it isn't given where a jump in the difference between their MP2 correlation energies suggests otherwise, as at about 0.2% of points. MP2 and CCSD(T) correlate the outer 28 of the 58 electrons, and are given only at distances where a gap still lies between those and the rest. In MP2 tests of four heavy pairs that freeze shallow shells, that raised the repulsion by up to 4% at 20 to 110 eV, and by up to 16% at a few eV.", "formulas": "ZBL, Kr–C and Molière aren't calculations of this pair. They're the general screened Coulomb formulas that simulators of sputtering and implantation use, with the last two on Firsov's screening length, as in SDTrimSP's manual (Mutzke et al., report IPP 2019-02).", "numerical_checks": "A sample of 89 pairs was searched again, about twice as widely. Atoms with open d shells are the hardest to search, and there is one such atom in 39 of those pairs, and two in 14. Of the sample's 1845 distances, the second search was over 0.05 eV lower at 5 (at worst by 0.08 eV, for Mg–La at 2.2 Å, or 4% of its energy of 2.11 eV), and the first at 4 (at worst by 0.12 eV, for Br–Zr at 2 Å, or 7.1% of its energy of -1.67 eV). At 24 test geometries of 12 pairs, a much finer grid, exact integrals on the same density, and dropping fewer nearly dependent functions each moved r²SCAN's repulsion by at most 0.004 eV, and at most 0.7%.", "lab_check": "This sort of pair hasn't been checked against measurements, which we have only for pairs of noble gases. Pairs of noble gases missed our check against 26 curves of 14 pairs, which were fitted to the scattering of fast beams between 1954 and 1974, and mostly come from one review (Leonas, Sov. Phys. Usp. 15, 266 (1973)). At the middles of those curves, from 0.4 to 78 eV, r²SCAN's closest approach is off by a mean 5.4% (the mark was 5%, the signed mean is +3.7% and the worst 13%), CCSD(T)'s by 5.4% and the ZBL formula's by 9.7%. In its changes between pairs, of a mean 0.61 Å, r²SCAN is off by 21% (the mark was a third), with the right sign in 219 of the 222 over 0.1 Å.", "free_atoms_in_r²SCAN": {"Ne": {"spin": 0, "highest_filled_level_eV": -13.97}, "Cd": {"spin": 0, "highest_filled_level_eV": -5.84}}, "energies_eV": [{"distance_Å": 0.2, "r²SCAN": 8862.8, "LDA": 8848.0, "PBE0": 8860.3, "ωB97M-V": 8863.9, "Hartree–Fock": 8871.8, "MP2": 8869.7, "CCSD(T)": 8870.0, "ZBL": 8800.4, "Kr–C": 8646.3, "Molière": 8389.5}, {"distance_Å": 0.25, "r²SCAN": 5451.8, "LDA": 5440.0, "PBE0": 5450.0, "ωB97M-V": 5452.7, "Hartree–Fock": 5457.7, "MP2": 5456.0, "CCSD(T)": 5456.2, "ZBL": 5451.8, "Kr–C": 5398.9, "Molière": 5346.8}, {"distance_Å": 0.3, "r²SCAN": 3573.2, "LDA": 3562.8, "PBE0": 3571.8, "ωB97M-V": 3574.1, "Hartree–Fock": 3578.5, "MP2": 3576.3, "CCSD(T)": 3576.6, "ZBL": 3573.0, "Kr–C": 3567.1, "Molière": 3638.6}, {"distance_Å": 0.35, "r²SCAN": 2478.8, "LDA": 2469.4, "PBE0": 2477.8, "ωB97M-V": 2479.9, "Hartree–Fock": 2484.6, "MP2": 2481.7, "CCSD(T)": 2482.2, "ZBL": 2441.3, "Kr–C": 2452.8, "Molière": 2592.3}, {"distance_Å": 0.4, "r²SCAN": 1786.8, "LDA": 1778.8, "PBE0": 1786.1, "ωB97M-V": 1787.9, "Hartree–Fock": 1792.0, "MP2": 1790.0, "CCSD(T)": 1790.0, "ZBL": 1723.4, "Kr–C": 1738.5, "Molière": 1908.3}, {"distance_Å": 0.45, "r²SCAN": 1301.4, "LDA": 1294.7, "PBE0": 1300.6, "ωB97M-V": 1302.3, "Hartree–Fock": 1304.7, "MP2": 1304.0, "CCSD(T)": 1303.7, "ZBL": 1249.0, "Kr–C": 1262.3, "Molière": 1438.7}, {"distance_Å": 0.5, "r²SCAN": 954.5, "LDA": 948.8, "PBE0": 953.6, "ωB97M-V": 955.1, "Hartree–Fock": 956.5, "MP2": 956.3, "CCSD(T)": 955.9, "ZBL": 925.0, "Kr–C": 935.0, "Molière": 1104.2}, {"distance_Å": 0.6, "r²SCAN": 537.3, "LDA": 532.9, "PBE0": 536.7, "ωB97M-V": 537.8, "Hartree–Fock": 539.3, "MP2": 538.7, "CCSD(T)": 538.5, "ZBL": 534.0, "Kr–C": 538.4, "Molière": 675.3}, {"distance_Å": 0.7, "r²SCAN": 320.5, "LDA": 317.1, "PBE0": 320.1, "ωB97M-V": 321.1, "Hartree–Fock": 322.5, "MP2": 321.8, "CCSD(T)": 321.8, "ZBL": 324.7, "Kr–C": 326.1, "Molière": 427.4}, {"distance_Å": 0.8, "r²SCAN": 200.3, "LDA": 197.7, "PBE0": 200.0, "ωB97M-V": 200.9, "Hartree–Fock": 201.5, "MP2": 201.4, "CCSD(T)": 201.3, "ZBL": 205.2, "Kr–C": 205.3, "Molière": 276.8}, {"distance_Å": 0.9, "r²SCAN": 129.8, "LDA": 127.6, "PBE0": 129.6, "ωB97M-V": 130.3, "Hartree–Fock": 131.0, "MP2": 130.7, "CCSD(T)": 130.7, "ZBL": 133.6, "Kr–C": 133.2, "Molière": 182.4}, {"distance_Å": 1.0, "r²SCAN": 85.83, "LDA": 83.78, "PBE0": 85.67, "ωB97M-V": 86.26, "Hartree–Fock": 87.23, "MP2": 86.29, "CCSD(T)": 86.59, "ZBL": 89.06, "Kr–C": 88.39, "Molière": 121.7}, {"distance_Å": 1.1, "r²SCAN": 55.95, "LDA": 53.95, "PBE0": 55.76, "ωB97M-V": 56.11, "Hartree–Fock": 57.03, "MP2": 56.0, "CCSD(T)": 56.26, "ZBL": 60.6, "Kr–C": 59.72, "Molière": 82.01}, {"distance_Å": 1.2, "r²SCAN": 35.74, "LDA": 34.24, "PBE0": 35.67, "ωB97M-V": 35.89, "Hartree–Fock": 36.79, "MP2": 35.81, "CCSD(T)": 35.98, "ZBL": 41.97, "Kr–C": 40.92, "Molière": 55.74}, {"distance_Å": 1.3, "r²SCAN": 22.87, "LDA": 21.75, "PBE0": 22.88, "ωB97M-V": 23.02, "Hartree–Fock": 23.61, "MP2": 22.98, "CCSD(T)": 23.08, "ZBL": 29.53, "Kr–C": 28.35, "Molière": 38.16}, {"distance_Å": 1.4, "r²SCAN": 14.75, "LDA": 13.9, "PBE0": 14.82, "ωB97M-V": 14.89, "Hartree–Fock": 15.31, "MP2": 14.89, "CCSD(T)": 14.94, "ZBL": 21.08, "Kr–C": 19.81, "Molière": 26.27}, {"distance_Å": 1.5, "r²SCAN": 9.626, "LDA": 8.96, "PBE0": 9.73, "ωB97M-V": 9.76, "Hartree–Fock": 10.09, "MP2": 9.781, "CCSD(T)": 9.8, "ZBL": 15.24, "Kr–C": 13.95, "Molière": 18.18}, {"distance_Å": 1.6, "r²SCAN": 6.373, "LDA": 5.841, "PBE0": 6.495, "ωB97M-V": 6.496, "Hartree–Fock": 6.775, "MP2": 6.536, "CCSD(T)": 6.538, "ZBL": 11.16, "Kr–C": 9.878, "Molière": 12.64}, {"distance_Å": 1.8, "r²SCAN": 2.924, "LDA": 2.565, "PBE0": 3.052, "ωB97M-V": 3.023, "Hartree–Fock": 3.273, "MP2": 3.084, "CCSD(T)": 3.076, "ZBL": 6.187, "Kr–C": 5.024, "Molière": 6.179}, {"distance_Å": 2.0, "r²SCAN": 1.419, "LDA": 1.16, "PBE0": 1.53, "ωB97M-V": 1.493, "Hartree–Fock": 1.731, "MP2": 1.553, "CCSD(T)": 1.55, "ZBL": 3.564, "Kr–C": 2.593, "Molière": 3.058}, {"distance_Å": 2.2, "r²SCAN": 0.716, "LDA": 0.523, "PBE0": 0.803, "ωB97M-V": 0.769, "Hartree–Fock": 0.984, "MP2": 0.815, "CCSD(T)": 0.82, "ZBL": 2.119, "Kr–C": 1.353, "Molière": 1.529}, {"distance_Å": 2.4, "r²SCAN": 0.369, "LDA": 0.222, "PBE0": 0.431, "ωB97M-V": 0.403, "Hartree–Fock": 0.585, "MP2": 0.434, "CCSD(T)": 0.444, "ZBL": 1.293, "Kr–C": 0.712, "Molière": 0.771}, {"distance_Å": 2.6, "r²SCAN": 0.189, "LDA": 0.078, "PBE0": 0.231, "ωB97M-V": 0.209, "Hartree–Fock": 0.356, "MP2": 0.229, "CCSD(T)": 0.24, "ZBL": 0.806, "Kr–C": 0.378, "Molière": 0.391}, {"distance_Å": 2.8, "r²SCAN": 0.094, "LDA": 0.011, "PBE0": 0.121, "ωB97M-V": 0.104, "Hartree–Fock": 0.219, "MP2": 0.116, "CCSD(T)": 0.128, "ZBL": 0.51, "Kr–C": 0.201, "Molière": 0.2}, {"distance_Å": 3.0, "r²SCAN": 0.044, "LDA": -0.018, "PBE0": 0.061, "ωB97M-V": 0.048, "Hartree–Fock": 0.135, "MP2": 0.055, "CCSD(T)": 0.065, "ZBL": 0.327, "Kr–C": 0.108, "Molière": 0.103}], "closest_approach": {"about": "The turning point of a head-on collision with that energy in the centre-of-mass frame, by interpolating each method's energies.", "values": [{"energy_eV": 1, "distance_Å": {"r²SCAN": 2.101, "LDA": 2.038, "PBE0": 2.131, "ωB97M-V": 2.12, "Hartree–Fock": 2.194, "MP2": 2.136, "CCSD(T)": 2.136, "ZBL": 2.508, "Kr–C": 2.294, "Molière": 2.324}, "formulas'_errors_in_%_of_r²SCAN's_distance": {"ZBL": 19.3, "Kr–C": 9.2, "Molière": 10.6}, "of_the_methods_but_Hartree–Fock": {"spread_in_%_of_r²SCAN's_distance": 4.7, "against_ZBL": "all stop the atoms closer together"}}, {"energy_eV": 3, "distance_Å": {"r²SCAN": 1.793, "LDA": 1.761, "PBE0": 1.805, "ωB97M-V": 1.802, "Hartree–Fock": 1.826, "MP2": 1.808, "CCSD(T)": 1.807, "ZBL": 2.065, "Kr–C": 1.956, "Molière": 2.006}, "formulas'_errors_in_%_of_r²SCAN's_distance": {"ZBL": 15.2, "Kr–C": 9.1, "Molière": 11.8}, "of_the_methods_but_Hartree–Fock": {"spread_in_%_of_r²SCAN's_distance": 2.6, "against_ZBL": "all stop the atoms closer together"}}, {"energy_eV": 10, "distance_Å": {"r²SCAN": 1.491, "LDA": 1.475, "PBE0": 1.493, "ωB97M-V": 1.494, "Hartree–Fock": 1.502, "MP2": 1.495, "CCSD(T)": 1.495, "ZBL": 1.636, "Kr–C": 1.596, "Molière": 1.665}, "formulas'_errors_in_%_of_r²SCAN's_distance": {"ZBL": 9.7, "Kr–C": 7.1, "Molière": 11.7}, "of_the_methods_but_Hartree–Fock": {"spread_in_%_of_r²SCAN's_distance": 1.4, "against_ZBL": "all stop the atoms closer together"}}, {"energy_eV": 30, "distance_Å": {"r²SCAN": 1.239, "LDA": 1.229, "PBE0": 1.239, "ωB97M-V": 1.24, "Hartree–Fock": 1.246, "MP2": 1.24, "CCSD(T)": 1.241, "ZBL": 1.295, "Kr–C": 1.284, "Molière": 1.364}, "formulas'_errors_in_%_of_r²SCAN's_distance": {"ZBL": 4.5, "Kr–C": 3.7, "Molière": 10.1}, "of_the_methods_but_Hartree–Fock": {"spread_in_%_of_r²SCAN's_distance": 0.9, "against_ZBL": "all stop the atoms closer together"}}, {"energy_eV": 100, "distance_Å": {"r²SCAN": 0.963, "LDA": 0.958, "PBE0": 0.963, "ωB97M-V": 0.964, "Hartree–Fock": 0.966, "MP2": 0.965, "CCSD(T)": 0.965, "ZBL": 0.971, "Kr–C": 0.969, "Molière": 1.049}, "formulas'_errors_in_%_of_r²SCAN's_distance": {"ZBL": 0.8, "Kr–C": 0.6, "Molière": 9.0}, "of_the_methods_but_Hartree–Fock": {"spread_in_%_of_r²SCAN's_distance": 0.7, "against_ZBL": "all stop the atoms closer together"}}, {"energy_eV": 300, "distance_Å": {"r²SCAN": 0.714, "LDA": 0.711, "PBE0": 0.713, "ωB97M-V": 0.714, "Hartree–Fock": 0.715, "MP2": 0.714, "CCSD(T)": 0.714, "ZBL": 0.717, "Kr–C": 0.717, "Molière": 0.781}, "formulas'_errors_in_%_of_r²SCAN's_distance": {"ZBL": 0.4, "Kr–C": 0.6, "Molière": 9.5}, "of_the_methods_but_Hartree–Fock": {"spread_in_%_of_r²SCAN's_distance": 0.4, "against_ZBL": "all stop the atoms closer together"}}, {"energy_eV": 1000, "distance_Å": {"r²SCAN": 0.4924, "LDA": 0.4914, "PBE0": 0.4922, "ωB97M-V": 0.4925, "Hartree–Fock": 0.4927, "MP2": 0.4927, "CCSD(T)": 0.4926, "ZBL": 0.4867, "Kr–C": 0.4885, "Molière": 0.519}, "formulas'_errors_in_%_of_r²SCAN's_distance": {"ZBL": -1.1, "Kr–C": -0.8, "Molière": 5.5}, "of_the_methods_but_Hartree–Fock": {"spread_in_%_of_r²SCAN's_distance": 0.3, "against_ZBL": "all stop the atoms farther apart"}}, {"energy_eV": 3000, "distance_Å": {"r²SCAN": 0.3231, "LDA": 0.3227, "PBE0": 0.3231, "ωB97M-V": 0.3232, "Hartree–Fock": 0.3234, "MP2": 0.3233, "CCSD(T)": 0.3233, "ZBL": 0.3224, "Kr–C": 0.3225, "Molière": 0.3278}, "formulas'_errors_in_%_of_r²SCAN's_distance": {"ZBL": -0.2, "Kr–C": -0.2, "Molière": 1.4}, "of_the_methods_but_Hartree–Fock": {"spread_in_%_of_r²SCAN's_distance": 0.2, "against_ZBL": "all stop the atoms farther apart"}}]}, "momentum_transfer_cross_section": {"about": "The classical scattering integral of 1 − cos θ over the impact area, at that energy in the centre-of-mass frame, by our own quadrature. A calculated curve counts only where it's positive, so the pair's attraction is left out. The nuclear stopping is the energy that the moving atom loses to one at rest, integrated over the impact area, and so is that area times half its loss in a head-on collision. It's for the elements' mean masses, and leaves out electronic stopping.", "values": [{"energy_eV": 100, "area_Å²": {"r²SCAN": 3.44, "LDA": 3.4, "PBE0": 3.43, "ωB97M-V": 3.44, "Hartree–Fock": 3.46, "MP2": 3.44, "CCSD(T)": 3.45, "ZBL": 3.55, "Kr–C": 3.53, "Molière": 4.09}, "formulas'_errors_in_%_of_r²SCAN's_area": {"ZBL": 3.1, "Kr–C": 2.7, "Molière": 18.9}, "nuclear_stopping": {"Ne on Cd": {"energy_in_the_laboratory_eV": 118, "eV_Å²": {"r²SCAN": 105.0, "ZBL": 108.0}}, "Cd on Ne": {"energy_in_the_laboratory_eV": 657, "eV_Å²": {"r²SCAN": 583.0, "ZBL": 601.0}}}}, {"energy_eV": 300, "area_Å²": {"r²SCAN": 1.99, "LDA": 1.97, "PBE0": 1.99, "ωB97M-V": 1.99, "Hartree–Fock": 1.99, "MP2": 1.99, "CCSD(T)": 1.99, "ZBL": 2.0, "Kr–C": 2.01, "Molière": 2.38}, "formulas'_errors_in_%_of_r²SCAN's_area": {"ZBL": 0.7, "Kr–C": 0.9, "Molière": 19.6}, "nuclear_stopping": {"Ne on Cd": {"energy_in_the_laboratory_eV": 354, "eV_Å²": {"r²SCAN": 182.0, "ZBL": 183.0}}, "Cd on Ne": {"energy_in_the_laboratory_eV": 1971, "eV_Å²": {"r²SCAN": 1010.0, "ZBL": 1020.0}}}}, {"energy_eV": 1000, "area_Å²": {"r²SCAN": 0.978, "LDA": 0.974, "PBE0": 0.978, "ωB97M-V": 0.979, "Hartree–Fock": 0.98, "MP2": 0.98, "CCSD(T)": 0.98, "ZBL": 0.968, "Kr–C": 0.974, "Molière": 1.13}, "formulas'_errors_in_%_of_r²SCAN's_area": {"ZBL": -1.0, "Kr–C": -0.4, "Molière": 15.9}, "nuclear_stopping": {"Ne on Cd": {"energy_in_the_laboratory_eV": 1180, "eV_Å²": {"r²SCAN": 298.0, "ZBL": 295.0}}, "Cd on Ne": {"energy_in_the_laboratory_eV": 6571, "eV_Å²": {"r²SCAN": 1660.0, "ZBL": 1640.0}}}}, {"energy_eV": 3000, "area_Å²": {"r²SCAN": 0.459, "LDA": 0.457, "PBE0": 0.458, "ωB97M-V": 0.459, "Hartree–Fock": 0.459, "MP2": 0.459, "CCSD(T)": 0.459, "ZBL": 0.449, "Kr–C": 0.451, "Molière": 0.49}, "formulas'_errors_in_%_of_r²SCAN's_area": {"ZBL": -2.1, "Kr–C": -1.6, "Molière": 6.7}, "nuclear_stopping": {"Ne on Cd": {"energy_in_the_laboratory_eV": 3539, "eV_Å²": {"r²SCAN": 419.0, "ZBL": 410.0}}, "Cd on Ne": {"energy_in_the_laboratory_eV": 19712, "eV_Å²": {"r²SCAN": 2330.0, "ZBL": 2280.0}}}}]}, "electronic_states": {"about": "In r²SCAN. The screening is the energy as a share of the bare nuclei's repulsion. The spin is the excess of electrons with one spin over those with the other, or 2S. Where S² is well over S(S + 1), the determinant mixes several spin states, and its spin needn't be the true ground state's. Other methods' spins are given where their lowest configuration's differs. A dipole is positive if the second atom's end is. The next configuration's energy is over the lowest's, and is given only where one that was run lies within 1 eV. It has to differ in its numbers of σ, π, δ or φ electrons, or of doubly filled orbitals.", "values": [{"distance_Å": 0.2, "screening": 0.256, "electrons": "24 σ, 26 π, 8 δ", "spin": 2, "S²": 2.02, "highest_filled_level_eV": -5.65, "dipole_D": -2.43, "next_configuration_eV": 0.97, "starts_tried": 9}, {"distance_Å": 0.25, "screening": 0.197, "electrons": "24 σ, 26 π, 8 δ", "spin": 2, "S²": 2.01, "highest_filled_level_eV": -5.47, "dipole_D": -2.95, "next_configuration_eV": 0.9, "starts_tried": 10}, {"distance_Å": 0.3, "screening": 0.155, "electrons": "24 σ, 26 π, 8 δ", "spin": 2, "S²": 2.01, "highest_filled_level_eV": -5.38, "dipole_D": -3.3, "next_configuration_eV": 0.91, "starts_tried": 11}, {"distance_Å": 0.35, "screening": 0.126, "electrons": "24 σ, 26 π, 8 δ", "spin": 2, "S²": 2.01, "highest_filled_level_eV": -5.29, "dipole_D": -3.82, "starts_tried": 12}, {"distance_Å": 0.4, "screening": 0.103, "electrons": "24 σ, 26 π, 8 δ", "spin": 2, "S²": 2.06, "highest_filled_level_eV": -4.76, "dipole_D": -3.08, "next_configuration_eV": 0.64, "starts_tried": 13}, {"distance_Å": 0.45, "screening": 0.0847, "electrons": "24 σ, 26 π, 8 δ", "spin": 2, "S²": 2.07, "highest_filled_level_eV": -4.79, "dipole_D": -1.15, "next_configuration_eV": 0.33, "starts_tried": 10}, {"distance_Å": 0.5, "screening": 0.069, "electrons": "24 σ, 26 π, 8 δ", "spin": 2, "S²": 2.04, "highest_filled_level_eV": -5.52, "dipole_D": -0.42, "starts_tried": 12}, {"distance_Å": 0.6, "screening": 0.0466, "electrons": "24 σ, 26 π, 8 δ", "spin": 2, "S²": 2.01, "highest_filled_level_eV": -5.45, "dipole_D": -0.88, "starts_tried": 12}, {"distance_Å": 0.7, "screening": 0.0325, "electrons": "24 σ, 26 π, 8 δ", "spin": 2, "S²": 2.04, "highest_filled_level_eV": -4.22, "dipole_D": -1.39, "starts_tried": 10}, {"distance_Å": 0.8, "screening": 0.0232, "electrons": "24 σ, 26 π, 8 δ", "spin": 2, "S²": 2.03, "highest_filled_level_eV": -3.89, "dipole_D": -1.4, "starts_tried": 10}, {"distance_Å": 0.9, "screening": 0.0169, "electrons": "24 σ, 26 π, 8 δ", "spin": 2, "S²": 2.01, "highest_filled_level_eV": -3.56, "dipole_D": -1.32, "starts_tried": 11}, {"distance_Å": 1.0, "screening": 0.0124, "electrons": "25 σ, 25 π, 8 δ", "spin": 2, "S²": 2.0, "highest_filled_level_eV": -3.07, "dipole_D": -4.84, "next_configuration_eV": 0.37, "starts_tried": 13}, {"distance_Å": 1.1, "screening": 0.00891, "electrons": "26 σ, 24 π, 8 δ", "spin": 0, "S²": 0.0, "highest_filled_level_eV": -2.88, "dipole_D": -4.72, "spin_in_other_methods": {"Hartree–Fock": 2}, "next_configuration_eV": 0.08, "starts_tried": 11}, {"distance_Å": 1.2, "screening": 0.0062, "electrons": "26 σ, 24 π, 8 δ", "spin": 0, "S²": 0.0, "highest_filled_level_eV": -3.37, "dipole_D": -4.82, "starts_tried": 9}, {"distance_Å": 1.3, "screening": 0.0043, "electrons": "26 σ, 24 π, 8 δ", "spin": 0, "S²": 0.0, "highest_filled_level_eV": -3.8, "dipole_D": -4.48, "starts_tried": 8}, {"distance_Å": 1.4, "screening": 0.00299, "electrons": "26 σ, 24 π, 8 δ", "spin": 0, "S²": 0.0, "highest_filled_level_eV": -4.13, "dipole_D": -4.09, "starts_tried": 8}, {"distance_Å": 1.5, "screening": 0.00209, "electrons": "26 σ, 24 π, 8 δ", "spin": 0, "S²": 0.0, "highest_filled_level_eV": -4.39, "dipole_D": -3.72, "starts_tried": 7}, {"distance_Å": 1.6, "screening": 0.00148, "electrons": "26 σ, 24 π, 8 δ", "spin": 0, "S²": 0.0, "highest_filled_level_eV": -4.6, "dipole_D": -3.36, "starts_tried": 7}, {"distance_Å": 1.8, "screening": 0.000761, "electrons": "26 σ, 24 π, 8 δ", "spin": 0, "S²": 0.0, "highest_filled_level_eV": -4.91, "dipole_D": -2.69, "starts_tried": 6}, {"distance_Å": 2.0, "screening": 0.00041, "electrons": "26 σ, 24 π, 8 δ", "spin": 0, "S²": 0.0, "highest_filled_level_eV": -5.16, "dipole_D": -2.07, "starts_tried": 5}, {"distance_Å": 2.2, "screening": 0.000228, "electrons": "26 σ, 24 π, 8 δ", "spin": 0, "S²": 0.0, "highest_filled_level_eV": -5.35, "dipole_D": -1.54, "starts_tried": 5}, {"distance_Å": 2.4, "screening": 0.000128, "electrons": "26 σ, 24 π, 8 δ", "spin": 0, "S²": 0.0, "highest_filled_level_eV": -5.5, "dipole_D": -1.11, "starts_tried": 5}, {"distance_Å": 2.6, "screening": 7.12e-05, "electrons": "26 σ, 24 π, 8 δ", "spin": 0, "S²": 0.0, "highest_filled_level_eV": -5.61, "dipole_D": -0.77, "starts_tried": 5}, {"distance_Å": 2.8, "screening": 3.82e-05, "electrons": "26 σ, 24 π, 8 δ", "spin": 0, "S²": 0.0, "highest_filled_level_eV": -5.69, "dipole_D": -0.53, "starts_tried": 5}, {"distance_Å": 3.0, "screening": 1.92e-05, "electrons": "26 σ, 24 π, 8 δ", "spin": 0, "S²": 0.0, "highest_filled_level_eV": -5.74, "dipole_D": -0.35, "starts_tried": 5}]}, "convergence_with_the_basis": [{"distance_Å": 0.35, "r²SCAN_eV": {"double_zeta": 2504.2, "triple_zeta": 2478.8, "quadruple_zeta": 2475.7}, "triple_over_quadruple_in_%": 0.1}, {"distance_Å": 0.7, "r²SCAN_eV": {"double_zeta": 325.4, "triple_zeta": 320.5, "quadruple_zeta": 319.7}, "triple_over_quadruple_in_%": 0.3}, {"distance_Å": 1.2, "r²SCAN_eV": {"double_zeta": 36.04, "triple_zeta": 35.74, "quadruple_zeta": 35.7}, "triple_over_quadruple_in_%": 0.1}, {"distance_Å": 1.8, "r²SCAN_eV": {"double_zeta": 2.962, "triple_zeta": 2.924, "quadruple_zeta": 2.923}, "triple_over_quadruple_in_%": 0.0}], "against_VASP": {"about": "How close VASP's PAW files can come. These are other runs than those above: r²SCAN without spin and with Fermi smearing of 0.3 eV, for the pair and its atoms, so that both codes treat spin and occupations alike. The values are free energies. VASP had its PBE-made files, a cubic box of 11 Å and the stated cutoff. Its error is against PySCF with all electrons, and includes those of its frozen cores, its overlapping spheres, its cutoff and its box, and that of PySCF's basis. The box's reached 3.5% in tests with Cs, at 3 eV. VASP's error is given as a percentage only where the all-electron repulsion is over 3 eV. A null is a run that didn't converge or finish, as VASP's may not where its spheres overlap far.", "values": [{"distance_Å": 0.8, "all_electrons_eV": 200.5, "VASP_eV": {"Ne and Cd at 400 eV": 216.9, "Ne_GW and Cd_sv_GW at 900 eV": 255.5}, "error_in_%": {"Ne and Cd at 400 eV": 8.2, "Ne_GW and Cd_sv_GW at 900 eV": 27.4}}, {"distance_Å": 0.9, "all_electrons_eV": 129.9, "VASP_eV": {"Ne and Cd at 400 eV": 137.2, "Ne_GW and Cd_sv_GW at 900 eV": 152.1}, "error_in_%": {"Ne and Cd at 400 eV": 5.6, "Ne_GW and Cd_sv_GW at 900 eV": 17.1}}, {"distance_Å": 1.0, "all_electrons_eV": 85.7, "VASP_eV": {"Ne and Cd at 400 eV": 86.87, "Ne_GW and Cd_sv_GW at 900 eV": 92.7}, "error_in_%": {"Ne and Cd at 400 eV": 1.4, "Ne_GW and Cd_sv_GW at 900 eV": 8.2}}, {"distance_Å": 1.1, "all_electrons_eV": 55.66, "VASP_eV": {"Ne and Cd at 400 eV": 55.32, "Ne_GW and Cd_sv_GW at 900 eV": 57.64}, "error_in_%": {"Ne and Cd at 400 eV": -0.6, "Ne_GW and Cd_sv_GW at 900 eV": 3.6}}, {"distance_Å": 1.2, "all_electrons_eV": 35.66, "VASP_eV": {"Ne and Cd at 400 eV": 35.61, "Ne_GW and Cd_sv_GW at 900 eV": 36.35}, "error_in_%": {"Ne and Cd at 400 eV": -0.2, "Ne_GW and Cd_sv_GW at 900 eV": 1.9}}, {"distance_Å": 1.3, "all_electrons_eV": 22.84, "VASP_eV": {"Ne and Cd at 400 eV": 23.21, "Ne_GW and Cd_sv_GW at 900 eV": 23.18}, "error_in_%": {"Ne and Cd at 400 eV": 1.6, "Ne_GW and Cd_sv_GW at 900 eV": 1.5}}, {"distance_Å": 1.4, "all_electrons_eV": 14.74, "VASP_eV": {"Ne and Cd at 400 eV": 15.26, "Ne_GW and Cd_sv_GW at 900 eV": 14.95}, "error_in_%": {"Ne and Cd at 400 eV": 3.5, "Ne_GW and Cd_sv_GW at 900 eV": 1.5}}, {"distance_Å": 1.5, "all_electrons_eV": 9.62, "VASP_eV": {"Ne and Cd at 400 eV": 10.09, "Ne_GW and Cd_sv_GW at 900 eV": 9.76}, "error_in_%": {"Ne and Cd at 400 eV": 4.9, "Ne_GW and Cd_sv_GW at 900 eV": 1.5}}, {"distance_Å": 1.6, "all_electrons_eV": 6.369, "VASP_eV": {"Ne and Cd at 400 eV": 6.706, "Ne_GW and Cd_sv_GW at 900 eV": 6.451}, "error_in_%": {"Ne and Cd at 400 eV": 5.3, "Ne_GW and Cd_sv_GW at 900 eV": 1.3}}, {"distance_Å": 1.8, "all_electrons_eV": 2.922, "VASP_eV": {"Ne and Cd at 400 eV": 3.052, "Ne_GW and Cd_sv_GW at 900 eV": 2.946}}, {"distance_Å": 2.0, "all_electrons_eV": 1.418, "VASP_eV": {"Ne and Cd at 400 eV": 1.465, "Ne_GW and Cd_sv_GW at 900 eV": 1.425}}]}, "run_times": ["a free atom's levels in PySCF, in r²SCAN and then Hartree–Fock, to choose its frozen core, 2 runs (1 atoms): 2 to 3 s each on 16 vCPUs (AMD EPYC).", "all-electron runs of a free atom in PySCF: a search of its configurations in r²SCAN, and then LDA, PBE0, ωB97M-V, Hartree–Fock, MP2 and CCSD(T), 2 runs (1 atoms): 15 to 22 s each on 16 vCPUs (AMD EPYC).", "all-electron runs of the pair at each distance in PySCF: a search of its configurations in r²SCAN, and then LDA, PBE0, ωB97M-V, Hartree–Fock, MP2 and CCSD(T) (2 atoms): 1,353 s on 32 vCPUs (AMD EPYC).", "a search of the pair's configurations, in all-electron Hartree–Fock in PySCF (2 atoms): 213 s on 16 vCPUs (AMD EPYC).", "all-electron r²SCAN single points without spin in PySCF, of the pair and its atoms (2 atoms): 46 s on 16 vCPUs (AMD EPYC)."]}